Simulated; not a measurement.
{"formula": "Ba3ZnPtO6", "space_group": "R-3c", "property": "point defect", "of": {"defect": "Al on Zn's site"}, "method": {"name": "r²SCAN supercell at one k-point, searched from several starting structures in PBEsol, corrected for its size, and set against HSE06's band edges", "program": "VASP 6.6.1, with our DFT code for the band edges and the permittivity, and pydefect 0.10.1 for the correction"}, "notes": ["Charges from +1 to −1 were calculated, in a supercell of 66 atoms whose images lie 10.1 Å apart. There, at one mean-value k-point, away from Γ, VASP relaxed eleven defect structures with PBEsol, and then, with r²SCAN, the best at each charge that the defect held. A relaxation stops, often at its first step in the second functional, once it is predicted to gain under 4 meV more in the first or 8 meV in the second, and that gain is counted. One that runs out of steps may have up to 50 meV left. The size correction (after Kumagai and Oba) uses a static permittivity of 15.1 to 15.2 by axis.", "The band edges are HSE06's, by our DFT code, 4.3 eV apart. Aligned by the mean electrostatic potential, HSE06's valence-band top lies 0.87 eV below r²SCAN's, and its conduction-band bottom 0.49 eV above r²SCAN's, whose gap is 2.94 eV with the supercell's settings. These values leave out spin–orbit coupling, which narrows the ground state's gap by 0.10 eV. Unless it is said below, a deep level stays put while those edges move, so its depth changes by that edge's shift.", "Only the nearest neighbours are listed, so longer bonds may be left out.", "The remaining notes are on the crystal's structure and ground state.", "In our tests on compounds of Rh, Ir, Pd, Pt or Au with oxygen or a halogen, the gap in r²SCAN was typically 30 to 50% narrower than HSE06's, which may itself be too wide.", "With spin–orbit coupling a gap in r²SCAN is usually too narrow, so it needn't be nearer the real one than the gap without."], "caution": "Some of these results are doubtful; see the notes after them.", "structure": {"cell": {"a": 10.118, "c": 11.49}, "sites": [["Ba", "18e", 0.3621, 0, 0.25], ["Zn", "6a", 0, 0, 0.25], ["Pt", "6b", 0, 0, 0], ["O", "36f", 0.0161, 0.1619, 0.3856]], "relaxed_in": "r²SCAN", "starting_structure": "a guess, made by putting other elements into another crystal's structure, and relaxing or resizing it with learned potentials"}, "values": {"stable_charges": null, "transition_levels": null, "formation_energy_with_fermi_level_at_valence_band_top_eV": null, "formation_energy_with_fermi_level_in_mid_gap_eV": null}, "ground_state": {"method": "r²SCAN", "program": "our DFT code", "energy_above_hull_meV_per_atom": 0, "magnetic_order": "none"}, "notes_on_the_results": {"notes": ["The defect's levels aren't settled, since at a charge of 0 a run didn't finish or didn't settle.", "The study goes on without counting those runs of the defect, so none of the numbers below is settled. As the Fermi level rises through the gap, the defect's charge goes from +1 to −1. (+1/−1) lies 2.68 eV above the valence-band top and 1.63 eV below the conduction-band bottom. It takes more than one electron at once (negative U), and there the charge 0 lies 0.17 eV higher. A missing state could only deepen the donor level.", "At a charge of +1, it has 6 O at 2.01 Å, where Zn had 6 O at 2.21 Å. At a charge of −1, it has 5 O at 1.74 to 2.05 Å, where Zn had 6 O at 2.21 Å (of which 1 O is now 2.85 Å away), and lies 0.4 Å off the site, and one O atom has moved 1.6 Å off its site.", "Formation energy, not settled: 1.51 eV with the Fermi level in mid-gap (−0.64 eV at the valence-band top and 0.41 eV at the conduction-band bottom), under the conditions of growth that favour the defect most, with chemical potentials, counted from the elements at 0 K, of −6.55 eV for Al and −2.08 eV for Zn, in equilibrium with solid Ba₅Pt₂O₉ from the Materials Project, solid Ba₃Al₄O₉ (structure by analogy) and solid Ba₂PtO₃ (structure by analogy). Where the energy is below zero, the defect would form until it had moved the Fermi level.", "At a charge of −1 the defect can capture a hole from the valence-band top, which frees 2.52 eV. Its luminescence isn't settled, since its levels aren't, so these numbers are only for information. The atoms then move, by 12.0 amu^½ Å in mass-weighted distance, and give 1.49 eV to phonons, so the emission peaks at 1.03 eV. Of that relaxation, 0.24 eV is the correction for the cell's size, mostly for the ions' polarisation beyond it. The motion and its forces are only those within the cell. By the forces that set off that motion, the phonons' mean energy is 22 meV, and so the Huang–Rhys factor is 67. That makes the band 0.43 eV wide at half its height in the cold, and 0.67 eV at 300 K. The two states' parabolas cross 0.18 eV up, which is the classical barrier to capture without light. Any error in HSE06's gap passes into these energies. This capture is at the level (0/−1), 2.52 eV above the valence-band top and 1.80 eV below the conduction-band bottom. That isn't among the levels above, since the state at a charge of 0 misses being stable by 0.17 eV where it comes nearest. In that state, with one unpaired electron and 55% of the atoms' spin on one Pt, it has 6 O at 1.88 to 2.10 Å, where Zn had 6 O at 2.21 Å.", "At a charge of 0 at least one starting structure didn't settle, or rearranged the whole cell, and is left out."], "on_the_method": {"known_error": "Twenty donors' levels were 0.15 eV from measured ones on average, but the seven deeper than 0.1 eV were 0.4 off and the worst 1.4; formation energies were 0.5 eV off for Schottky and Frenkel pairs, nearly all in halides, and a like calculation of neutral oxygen vacancies was 0.8 eV off."}}, "run_times": {"this_property": ["Our DFT code, r²SCAN single point (22 atoms, 32 k-points): 15 s on 4 vCPUs (Intel Xeon).", "Our DFT code, HSE06 single point with band energies (22 atoms, 3×3×3 k-mesh, bands at 1 k-point): 57 s on 16 vCPUs (Intel Xeon).", "Our DFT code, r²SCAN single point with band energies (22 atoms, 54 k-points, bands at 4 k-points): 23 s on 4 vCPUs (Intel Xeon).", "Our DFT code, r²SCAN DFPT Γ-point phonons, permittivity and Born charges with their ground state (22 atoms, 32 k-points, further k-points of its own for the field's response): 36 s on 16 vCPUs (AMD EPYC).", "pydefect, finite-size charge corrections, 11 runs: 1 to 4 s each on 4 vCPUs (AMD EPYC), summing to 27 s.", "Its runs, timed or not, include those on the perfect crystal, and any on an element, but not those behind its hull of competing phases."]}}